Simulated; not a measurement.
{"material": "amorphous Zn₄₃In₃₃Sn₂₄ oxide", "nominal_atomic_percent": {"In": 13.72, "O": 58.42, "Sn": 9.98, "Zn": 17.88}, "how_its_cells_were_made": "The learned potential PET-MAD-S 1.6 cooled 6 melts of about 101 atoms (starting temperature 3400 to 4000 K) at 75 to 87 K/ps, with its pressure corrected to DFT's, to 45% of their starting temperature, and then to 300 K in a few ps. VASP, in r²SCAN+rVV10 without spin, then relaxed each glass's atoms and volume at 0 K. Springs kept the hot anions from pairing. So fast a quench leaves more disorder than a real glass has, and the composition may really crystallise or unmix.", "cell": "Number 2 of 6. One cell's values scatter about the glass's.", "atoms_in_the_cell": {"In": 14, "O": 59, "Sn": 10, "Zn": 18}, "structure": {"method": "A learned potential's quench, last relaxed in r²SCAN+rVV10 by our DFT code.", "cubic_cell_side_angstrom": 10.899, "positions_angstrom": {"In": [[1.35, 8.62, 9.26], [8.23, 1.94, 4.25], [1.91, 0.65, 0.15], [10.46, 4.25, 3.23], [9.39, 8.15, 6.62], [5.3, 7.32, 2.17], [6.05, 10.59, 7.12], [10.05, 0.5, 1.68], [10.0, 3.6, 0.0], [3.67, 8.3, 6.97], [4.53, 5.48, 6.19], [4.06, 2.6, 9.12], [8.02, 4.95, 5.67], [9.23, 9.5, 9.67]], "O": [[9.31, 5.98, 2.7], [1.02, 5.54, 4.19], [8.58, 5.1, 7.73], [8.89, 5.4, 10.66], [4.3, 10.09, 5.94], [5.33, 9.29, 8.69], [4.66, 1.44, 7.35], [4.01, 0.77, 10.39], [4.59, 7.62, 0.17], [9.81, 0.83, 5.06], [8.38, 6.95, 5.17], [0.06, 6.94, 7.57], [8.41, 7.79, 8.67], [10.09, 1.84, 7.5], [10.09, 9.84, 7.65], [2.58, 9.46, 0.07], [2.11, 1.78, 8.5], [6.18, 5.35, 1.6], [7.06, 3.68, 4.15], [7.39, 0.64, 2.86], [5.88, 5.96, 9.37], [2.9, 6.76, 5.73], [1.08, 10.85, 2.07], [9.39, 2.44, 2.4], [1.0, 2.76, 3.84], [4.27, 3.62, 4.92], [6.1, 2.98, 9.32], [5.66, 10.32, 1.08], [6.14, 8.9, 3.55], [0.79, 7.64, 2.3], [7.17, 1.37, 6.08], [2.6, 2.24, 1.4], [0.18, 4.53, 9.32], [9.24, 9.4, 2.86], [10.65, 7.6, 10.22], [5.57, 7.35, 6.72], [5.62, 2.78, 1.84], [3.49, 8.23, 2.98], [0.03, 1.76, 10.87], [8.06, 2.8, 10.9], [6.23, 4.38, 6.66], [7.2, 7.9, 1.25], [2.32, 5.94, 0.16], [3.75, 0.43, 3.14], [2.34, 9.74, 7.78], [9.56, 3.62, 5.08], [4.05, 4.09, 10.7], [1.35, 3.87, 6.34], [1.71, 0.97, 5.52], [3.39, 4.91, 2.75], [8.56, 10.53, 0.47], [7.76, 0.14, 8.56], [0.49, 4.54, 1.35], [3.55, 4.63, 8.15], [2.94, 7.36, 8.7], [0.02, 8.09, 5.14], [7.69, 9.56, 6.22], [0.32, 10.35, 9.92], [5.48, 6.15, 4.14]], "Sn": [[0.19, 2.34, 5.75], [2.89, 0.53, 6.98], [3.93, 6.04, 9.82], [4.54, 9.58, 10.52], [9.77, 6.11, 8.99], [10.03, 7.68, 3.46], [2.5, 4.18, 1.13], [5.38, 4.31, 3.23], [7.38, 9.7, 2.06], [8.9, 0.3, 6.79]], "Zn": [[7.46, 1.65, 9.56], [4.44, 9.8, 3.93], [2.43, 6.75, 3.6], [6.48, 7.58, 8.51], [2.04, 9.11, 1.99], [7.46, 2.09, 1.63], [0.94, 6.38, 5.96], [6.9, 4.56, 8.49], [2.36, 4.02, 4.57], [2.05, 1.2, 3.36], [1.63, 4.21, 8.17], [0.2, 1.16, 8.95], [0.53, 6.52, 0.75], [7.99, 6.18, 1.24], [6.6, 7.8, 5.07], [6.08, 3.98, 0.19], [4.57, 1.16, 1.58], [5.64, 2.64, 6.03]]}}, "density": {"method": "The volume that VASP's r²SCAN+rVV10 gave after the learned potential's quench.", "known_error": "It was 4% from the measured density (root mean square) in 45 oxide glasses and dense films.", "g_per_cm3": 6.3}, "thermal_conductivity": {"method": "Calculated by the harmonic theory of Allen and Feldman, in r²SCAN+rVV10 without spin, by our plane-wave PAW DFT code. That relaxed the cell's atoms again at its volume, to 0.003 eV/Å, and found its force constants by perturbation theory, at 500 eV and Γ. They were interpolated to 4×4×4 wavevectors, with the long-ranged forces of the Born charges. A mode's diffusivity sums its couplings to the others by the heat flux, and we gave that sum's delta function a Gaussian's standard deviation of 0.97 meV, which is four spacings of the lower half of the modes. The modes have Bose–Einstein statistics, and the structure is frozen at every temperature. Anharmonicity, the long free paths of sound waves, any electrons' heat and a film's interfaces are left out.", "known_error": "It usually reads low, and it failed its check on films. For about 55 bulk oxide glasses at room temperature, it gave a median 0.8 of the measured value, and 0.65 to 1.1 for eight in ten. About a quarter of those were measured as diffusivities, which we multiplied by our own heat capacities. For 19 oxide and nitride films the median was 0.8 too, but that range was 0.5 to 1.6, and it predicted the changes between one laboratory's films no better than assuming none. In–Zn and In–Ga–Zn oxides read 0.45 to 0.75, and no oxide of Hf or Zr could be checked. Other temperatures are nearly unchecked, and the cold values can be much lower still, as Si₃N₄'s was at 100 K.", "cautions": ["Some of these results are doubtful; see the notes after them."], "at_300_k_w_per_m_k": 0.801, "along_x_y_and_z_at_300_k_w_per_m_k": [0.848, 0.801, 0.754], "by_temperature_w_per_m_k": {"100 K": 0.465, "150 K": 0.603, "200 K": 0.696, "250 K": 0.758, "300 K": 0.801, "400 K": 0.852, "500 K": 0.88, "600 K": 0.896}, "notes_on_the_results": {"cautions": ["In this cell, some interpolated modes away from Γ are imaginary, and are left out."]}}, "dielectric_response": {"method": "Perturbation theory in r²SCAN+rVV10 by our DFT code, on a shifted 2×2×2 mesh, with the ions' part from the harmonic modes at Γ. One soft mode can dominate that part in a cell.", "known_error": "These weren't themselves checked against measurements. In 356 oxide cells both constants were a median 2% above those of a method in VASP, whose static constant erred by about 25% against measured oxides. That one was 1.6 to 1.8 times too high for five of nine films with much La or Zr, and only 0.4 to 0.6 of the four highest measured constants, those of Nb₂O₅, SrTa₂O₆, LaLuO₃ and a bismuth borate.", "electronic_dielectric_constant": 4.3, "static_dielectric_constant": 18.2, "mean_born_charges_e": {"In": 3.27, "O": -2.09, "Sn": 3.89, "Zn": 2.15}}, "run_times": ["r²SCAN+rVV10 relaxation, perturbation theory with a field and Allen–Feldman sums in our DFT code (101 atoms): 807 s on 16 vCPUs (AMD EPYC)."]}